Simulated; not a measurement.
{"formula": "NbRuSi", "space_group": "Ima2", "property": "Mössbauer parameters", "of": {"nucleus": "99Ru"}, "method": {"name": "r²SCAN", "program": "dft", "known_error": "In our tests its isomer shifts missed 11 measured ones by 0.06 mm/s on average, of a range of 1.9."}, "notes": ["The parameters are for atoms at rest. Velocities are for the γ ray of 89.4 keV. The coupling is eQVzz, for the excited level's tabulated quadrupole moment Q of +231 mb (Stone, IAEA, INDC(NDS)-0833, 2021). A site's number counts its element's sites in the structure's order.", "The isomer shift is against Ru metal, from the density at the nucleus by a straight line that is fitted to the measured shifts of 11 sites. Four of those are complex ions, which we calculated in salts of our own choice. We haven't compared this nucleus's calculated couplings with measured ones.", "Where the asymmetry is near 1, the signs and Vzz's axis say little.", "The remaining notes are on the crystal's structure and ground state.", "A real form can lie above another if it is made at high pressure or temperature. DFT can also misrank two forms, as r²SCAN puts rutile above anatase, and hcp Co above bcc."], "caution": "The crystal's structure or ground state is in some doubt; see the notes after the results.", "structure": {"cell": {"a": 7.241, "b": 11.189, "c": 6.501}, "sites": [["Nb", "4b", 0.25, 0.001, 0], ["Nb", "4b", 0.25, 0.2188, 0.3628], ["Nb", "4b", 0.25, 0.6964, 0.8764], ["Ru", "4a", 0, 0, 0.3342], ["Ru", "8c", 0.034, 0.624, 0.2042], ["Si", "4b", 0.25, 0.0294, 0.5853], ["Si", "8c", 0.003, 0.667, 0.5802]], "relaxed_in": "r²SCAN", "starting_structure": "a calculated one from the Materials Project"}, "values": {"sites": {"Ru1": {"isomer_shift_mm_per_s": -0.22, "quadrupole_coupling_mm_per_s": -0.14, "Vzz_1e21_V_per_m2": -1.76, "asymmetry": 0.3, "Vzz_axis": "at 45° to its shortest bond (to Si)"}, "Ru2": {"isomer_shift_mm_per_s": -0.21, "quadrupole_coupling_mm_per_s": -0.11, "Vzz_1e21_V_per_m2": -1.39, "asymmetry": 0.94, "Vzz_axis": "at 22° to its shortest bond (to Si)"}}, "mean_isomer_shift_mm_per_s": -0.21}, "ground_state": {"method": "r²SCAN", "program": "dft", "energy_above_hull_meV_per_atom": 20, "magnetic_order": "none"}, "notes_on_the_results": {"notes": ["By Löwdin's projections, Ru1's d orbitals hold 7.39 electrons, and dxy + dx²−y² − (dxz + dyz)/2 − dz² is −0.23, with z along the axis of Vzz; Ru2's d orbitals hold 7.38 electrons, and dxy + dx²−y² − (dxz + dyz)/2 − dz² is +0.03, with z along the axis of Vzz. These counts move charge from anions to cations, so they compare only between sites with like neighbours, and to about 0.03 electron. A positive imbalance makes Vzz more positive, but uneven p orbitals, which aren't counted, often outweigh it.", "The remaining notes are on the crystal's structure and ground state.", "The crystal lies 20 meV per atom above another structure of this formula, one built by analogy with a form of NbFeSi, in space group Pnma."]}, "run_times": {"this_property": ["r²SCAN single point with electric field gradients, 2 runs (18 atoms): 17 s (384 k-points) and 32 s (720 k-points) on 16 vCPUs (AMD EPYC).", "r²SCAN single point (18 atoms, 384 k-points): 28 s on 16 vCPUs (AMD EPYC).", "Together these used 21 vCPU-minutes."]}}